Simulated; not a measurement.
{"formula": "CaCrRuP2", "space_group": "I-4m2", "property": "relaxed structure and formation energy", "method": {"name": "r²SCAN", "program": "dft", "known_error": "On magnetic metals in our tests, it missed measured formation enthalpies by 0.08 eV per atom and volumes by 2% on average. Its competing phases and elements may have used any of our builds. Put on one zero, their energies agreed within 0.13 meV per atom in nine of ten, but about one magnetic run in fifty ended in another state."}, "notes": ["A learned potential took the relaxation's first steps, and DFT finished it. No distortion of lower symmetry was looked for, except any that an order of spins or orbitals brings, so the crystal may be unstable against one.", "The hull is built from a list of measured and predicted phases of these elements, in the same method. Most of those were relaxed by a learned potential and then loosely by DFT, which in a few left the potential's cell as it was.", "In our tests the cohesive energies of 22 transition metals missed by 0.4 eV per atom on average, and a compound carries its elements' errors in proportion.", "The states at the Fermi level are averaged over about 0.1 eV.", "Our list of phases has no other structure of this formula, so none was compared.", "r²SCAN puts the magnetic metals Cr, Fe and Co too low in energy beside many of their compounds, so one that has been made can seem unstable, most of all where that element is among its competing phases. In our tests, the formation energies of CoSb, Co₂P, Zr₂Co, HfCo₂, FeGe, FeSi and Cr₃Si lay about 0.1 to 0.2 eV per atom above measured ones, but those of Pt's alloys with Cr or Fe (CrPt₃, FePt, FePt₃ and Fe₃Pt) lay about as far below.", "r²SCAN can give a metal moments that are too large, or that the real one lacks, and can choose the wrong order."], "values": {"formation_energy_eV_per_atom": -0.892, "energy_above_hull_meV_per_atom": 9, "cohesive_energy_eV_per_atom": 4.62, "band_gap_eV": 0.0, "states_at_fermi_level_per_eV_per_atom": 0.27, "unenhanced_sommerfeld_coefficient_mJ_per_K2_per_mol_of_atoms": 0.64, "density_g_per_cm3": 5.3, "volume_Å3_per_atom": 15.98, "magnetic_order": "ferromagnetic", "kind_of_order_is_decided_in_this_method": true, "net_moment_μB_per_formula_unit": 2.64, "dimensions_of_bonding": 3, "is_polar": false, "nearest_neighbours_Å": {"Cr–P": 2.35, "Ru–P": 2.35, "Ca–P": 3.09}, "neighbours": {"Ca": "8 P at 3.09 Å", "Cr": "4 P at 2.35 Å and 4 Ru at 2.82 Å [CrP₄ tetrahedron, angles 106 to 116°]", "Ru": "4 P at 2.35 Å and 4 Cr at 2.82 Å [RuP₄ tetrahedron, angles 106 to 116°]", "P": "2 Cr at 2.35 Å, 2 Ru at 2.35 Å, 1 P at 2.54 Å and 4 Ca at 3.09 Å"}, "shortest_distances_of_other_pairs_Å": {"Ca–Cr": 3.21, "Ca–Ru": 3.21, "Ca–Ca": 3.99, "Cr–Cr": 3.99, "Ru–Ru": 3.99}, "lowest_mixture_of_other_formulas": [{"formula": "CaCr2P2", "space_group": "I4/mmm", "share_of_atoms": 0.5, "formation_energy_eV_per_atom": -0.775, "structure_is_from": "our own calculations"}, {"formula": "CaRu2P2", "space_group": "I4/mmm", "share_of_atoms": 0.5, "formation_energy_eV_per_atom": -1.028, "structure_is_from": "the Materials Project"}], "energy_above_that_mixture_meV_per_atom": 9}, "structure": {"cell": {"a": 3.989, "c": 10.044}, "sites": [["Ca", "2a", 0, 0, 0], ["Cr", "2c", 0, 0.5, 0.25], ["Ru", "2d", 0, 0.5, 0.75], ["P", "4e", 0, 0, 0.3736]], "relaxed_in": "r²SCAN", "before_relaxation": {"source": "a calculated one from the Alexandria database", "space_group": "I-4m2", "cell": {"a": 4.011, "c": 9.995}, "sites": [["Ca", "2a", 0, 0, 0], ["Cr", "2c", 0, 0.5, 0.25], ["Ru", "2d", 0, 0.5, 0.75], ["P", "4e", 0, 0, 0.3732]]}}, "notes_on_the_results": {"notes": ["Through its 8 P, Ca shares faces with 4 Ca, edges with 4 Ca, 4 Cr and 4 Ru, and corners with 8 Cr and 8 Ru. Through its 4 P, Cr shares edges with 4 Ca and 4 Ru, and corners with 8 Ca and 4 Cr (Cr–P–Cr 116°). Through its 4 P, Ru shares edges with 4 Ca and 4 Cr, and corners with 8 Ca and 4 Ru (Ru–P–Ru 116°).", "The formation energy is relative to fcc Ca, antiferromagnetic bcc Cr, hcp Ru and black P (measured enthalpies usually start from red P or else from white P, which lies higher)."]}, "run_times": {"relaxation_and_ground_state": ["The learned potential PET-OMat, first guess at the structure, which DFT may not use (5 atoms): 10 s on 4 vCPUs (AMD EPYC).", "r²SCAN single point, 7 runs: from 6 s (5 atoms, 576 k-points, light settings) to 28 s (5 atoms, 1,568 k-points, spin-polarised) on 4 vCPUs (AMD EPYC), summing to 1.8 min.", "r²SCAN single point, 4 runs (spin-polarised): from 11 s (10 atoms, 588 k-points) to 46 s (20 atoms, 392 k-points) on 16 vCPUs (AMD EPYC), summing to 86 s.", "r²SCAN relaxation (5 atoms, 512 k-points, spin-polarised, 5 steps): 18 s on 4 vCPUs (AMD EPYC).", "r²SCAN relaxation, 2 runs (spin-polarised): 13 s (10 atoms, 256 k-points, 6 steps) and 33 s (20 atoms, 128 k-points, 5 steps) on 16 vCPUs (AMD EPYC).", "r²SCAN single point with band energies (5 atoms, 1,568 k-points, bands at 284 k-points, spin-polarised): 17 s on 16 vCPUs (AMD EPYC).", "Together these used 49 vCPU-minutes."]}}